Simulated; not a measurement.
{"material": "Au(111) on Si-ended Ti₃SiC₂(0001) (312 MAX structure)", "family": "metal films on conducting carbides and nitrides", "design": {"metal": "Au(111)", "substrate": "Ti3SiC2(0001):Si"}, "interface": "Au(111) on Si-ended Ti₃SiC₂(0001) (312 MAX structure)", "metal_structure": "fcc", "model": "A clean film on a clean face, at 0 K. It is strained to a common cell with at least six of its atoms to a layer, and never to a smaller one or a multiple of that, even where the two lattices match, so it usually meets the face at many different sites. The work of adhesion is the work to part them, or twice the metal's surface energy if that is less. The contact angle follows from it by the Young–Dupré equation.", "method": "r²SCAN+rVV10 with PAW at 450 eV, in the DFT code. The learned potential PET-MAD searched for the face's reconstruction and the film's placing, and DFT relaxed the lowest that it found, with the ceramic's lower half held and the film's outer layers rigid. There is no dipole correction. Each material's crystal and surface energy, and an insulator's band edges, were calculated once beforehand, and aren't among this design's timed runs.", "check_against_measurements": {"summary": "The work of adhesion was compared with published wetting, mostly read at second hand (Samsonov 1980, Xiao 1996, Nicholas 1998, Frage 2002, and others). Nearly all is of liquid drops, whose works were divided by 0.78, the median ratio of the liquids' measured tensions to the calculated surface energies. Only six pairs on these crystals were scored, too few for a verdict. Changes between Ag, Cu, Co and Ni on TiN were 0.89 J/m² off, against 1.68 for predicting none. The one change of substrate was 2.7 J/m² off, against a single doubtful angle for Co on ZrN, so the least change is supported only for a change of metal. On TiN and TiC, Ag, Cu, Co and Sn came out 0.5 to 1.2 J/m² too high. Pairs that reacted in the laboratory or were disputed were left out, though some are allowed here, such as Co on TiC. The angle was not scored, and the height is unchecked. Those six are all on the rock salt structure. Two that were found later, Cu on Mo₂C and Ag on Ti₂SnC, were missed by 0.1 and 0.2 J/m². The second was calculated to wet fully, so its value is just twice silver's surface energy. The other structures are unchecked, as are films of Sb, Bi and compounds.", "properties": {"work of adhesion": {"bar": "missed, with an error in a change of 1.30 J/m² where at most 0.45 was allowed, on 4 independent changes where 8 were needed", "least_change_taken_as_resolved": "1.5 J/m²"}}}, "warnings": ["This face's ending names its highest atoms, or an ionic crystal's highest cation, which needn't make up its whole outer plane."], "caution": "Some of these results are doubtful; see the notes after them.", "work_of_adhesion_J_per_m2": 2.45, "work_to_part_J_per_m2": 2.76, "work_to_part_before_sides_relax_J_per_m2": 3.61, "work_to_part_by_PET_MAD_J_per_m2": 2.65, "given_back_as_sides_relax_J_per_m2": {"film": 0.36, "ceramic": 0.49}, "contact_angle_degrees": 0, "metal_surface_energy_J_per_m2": 1.22, "ceramic_surface_energy_mean_of_both_faces_J_per_m2": 3.21, "first_layer_above_highest_ceramic_atom_angstrom": 2.0, "first_layer_to_nearest_ceramic_atom": {"Au–Ti": {"least_angstrom": 3.19, "mean_angstrom": 4.26, "film_atoms": 9, "film_atoms_near_the_least": 2, "near_means_within_angstrom": 0.35}, "Au–C": {"least_angstrom": 4.62, "mean_angstrom": 5.35, "film_atoms": 9, "film_atoms_near_the_least": 2, "near_means_within_angstrom": 0.35}, "Au–Si": {"least_angstrom": 2.41, "mean_angstrom": 2.44, "film_atoms": 9, "film_atoms_near_the_least": 9, "near_means_within_angstrom": 0.35}}, "in_the_top_angstrom_of_a_cell_of_the_bare_face": "1 Si", "area_angstrom2": 64.9, "film_principal_strains": [0.0656, -0.0699], "angle_as_laid_between_film_shortest_in_plane_bond_and_face_shortest_repeat_degrees": 17.0, "k_mesh": [3, 3, 1], "crystals": ["Ti₃SiC₂ is indexed in P63/mmc, with a = 3.062 Å, c = 17.650 Å, as DFT relaxed it. It started from the Crystallography Open Database's entry 9009647, which PET-MAD relaxed first."], "structure_relaxed_by_PET_MAD": {"cell_angstrom": [[-7.654, 2.651, 0.0], [-1.531, -7.954, 0.0], [0.0, 0.0, 36.184]], "elements": ["Ti", "Ti", "Ti", "Ti", "Ti", "Ti", "Ti", "Ti", "C", "C", "C", "C", "C", "C", "C", "C", "Ti", "Ti", "Ti", "Ti", "Ti", "Ti", "Ti", "Ti", "C", "C", "C", "C", "C", "C", "C", "C", "Ti", "Ti", "Ti", "Ti", "Ti", "Ti", "Ti", "Ti", "Si", "Si", "Si", "Si", "Si", "Si", "Si", "Si", "Ti", "Ti", "Ti", "Ti", "Ti", "Ti", "Ti", "Ti", "C", "C", "C", "C", "C", "C", "C", "C", "Ti", "Ti", "Ti", "Ti", "Ti", "Ti", "Ti", "Ti", "C", "C", "C", "C", "C", "C", "C", "C", "Ti", "Ti", "Ti", "Ti", "Ti", "Ti", "Ti", "Ti", "Si", "Si", "Si", "Si", "Si", "Si", "Si", "Si", "Au", "Au", "Au", "Au", "Au", "Au", "Au", "Au", "Au", "Au", "Au", "Au", "Au", "Au", "Au", "Au", "Au", "Au", "Au", "Au", "Au", "Au", "Au", "Au", "Au", "Au", "Au", "Au", "Au", "Au", "Au", "Au", "Au", "Au", "Au", "Au"], "positions_angstrom": [[-6.122, -3.534, 5.5], [-1.53, -6.186, 5.5], [-4.591, -0.883, 5.5], [-7.653, -0.883, 5.5], [-3.06, -3.534, 5.5], [-4.591, -6.186, 5.5], [-6.122, 1.769, 5.5], [-1.53, -0.883, 5.5], [-4.591, -4.418, 6.531], [-7.653, -4.418, 6.531], [-3.061, -1.767, 6.531], [-6.122, -1.767, 6.531], [-1.53, -4.418, 6.531], [-3.061, -7.069, 6.531], [-4.591, 0.885, 6.531], [-7.653, 0.885, 6.531], [-3.061, -5.302, 7.865], [-6.122, -5.302, 7.865], [-1.53, -2.651, 7.865], [-4.592, -2.651, 7.865], [-7.653, -2.651, 7.865], [-9.184, -5.302, 7.865], [-3.061, 0.001, 7.865], [-6.122, 0.001, 7.865], [-6.123, -3.534, 9.128], [-1.53, -6.186, 9.128], [-4.592, -0.883, 9.128], [-7.653, -0.883, 9.128], [-3.061, -3.534, 9.128], [-4.592, -6.186, 9.128], [-6.123, 1.768, 9.128], [-1.53, -0.883, 9.128], [-4.592, -4.418, 10.231], [-7.654, -4.418, 10.231], [-3.061, -1.767, 10.231], [-6.123, -1.767, 10.231], [-1.531, -4.418, 10.231], [-3.061, -7.07, 10.231], [-4.592, 0.884, 10.231], [-7.654, 0.884, 10.231], [-3.062, -5.303, 12.272], [-6.123, -5.303, 12.272], [-1.531, -2.651, 12.272], [-4.592, -2.651, 12.272], [-7.654, -2.651, 12.272], [0.0, 0.0, 12.272], [-3.062, -0.0, 12.272], [-6.123, -0.0, 12.272], [-4.59, -4.416, 14.301], [-7.651, -4.418, 14.305], [-3.056, -1.766, 14.303], [-6.122, -1.763, 14.307], [-1.525, -4.418, 14.307], [-3.055, -7.072, 14.302], [-4.592, 0.885, 14.305], [-7.65, 0.882, 14.311], [-6.124, -3.535, 15.411], [-1.523, -6.192, 15.415], [-4.594, -0.881, 15.412], [-7.649, -0.885, 15.424], [-3.054, -3.532, 15.412], [-4.589, -6.187, 15.407], [-6.122, 1.762, 15.417], [-1.524, -0.889, 15.416], [-3.053, -5.299, 16.687], [-6.134, -5.307, 16.711], [-1.512, -2.658, 16.726], [-4.595, -2.641, 16.69], [-7.652, -2.642, 16.72], [-1.511, -7.972, 16.717], [-3.064, -0.001, 16.689], [-6.133, 0.008, 16.75], [-4.596, -4.419, 17.952], [-7.645, -4.444, 18.011], [-3.05, -1.782, 17.967], [-6.14, -1.744, 18.014], [-1.519, -4.412, 18.022], [-3.058, -7.074, 17.949], [-4.604, 0.898, 18.021], [-7.623, 0.868, 18.085], [-6.108, -3.508, 19.076], [-1.543, -6.199, 19.078], [-4.55, -0.888, 19.086], [-7.678, -0.906, 19.235], [-3.098, -3.562, 19.088], [-4.572, -6.182, 19.066], [-6.095, 1.788, 19.232], [-1.53, -0.866, 19.08], [-3.075, -5.492, 21.13], [-5.652, -4.948, 21.135], [-2.051, -2.38, 21.128], [-4.556, -2.629, 21.162], [-7.722, -3.108, 21.125], [-1.768, -7.786, 21.164], [-2.958, 0.088, 21.112], [-5.75, -0.387, 21.254], [-7.447, -6.195, 22.364], [-9.876, -5.574, 23.568], [-9.432, -8.822, 22.366], [-7.682, -3.531, 23.559], [-12.665, -4.868, 23.458], [-11.768, -7.728, 23.534], [-10.244, -2.626, 23.503], [-14.529, -7.031, 23.389], [-12.85, -1.997, 23.531], [-6.766, -5.034, 25.885], [-9.266, -4.047, 25.936], [-8.934, -7.052, 25.793], [-8.525, -9.933, 25.836], [-11.855, -3.246, 25.909], [-11.483, -6.144, 25.921], [-11.084, -9.106, 25.899], [-14.063, -5.291, 25.838], [-13.659, -8.264, 25.838], [-6.106, -3.398, 28.317], [-8.657, -2.514, 28.317], [-8.317, -5.46, 28.317], [-7.977, -8.406, 28.317], [-11.208, -1.63, 28.317], [-10.868, -4.576, 28.317], [-10.528, -7.522, 28.317], [-13.419, -3.692, 28.317], [-13.079, -6.638, 28.317], [-7.353, -6.736, 30.684], [-9.904, -5.853, 30.684], [-9.564, -8.799, 30.684], [-7.693, -3.791, 30.684], [-12.456, -4.969, 30.684], [-12.115, -7.915, 30.684], [-10.244, -2.907, 30.684], [-14.667, -7.031, 30.684], [-12.796, -2.023, 30.684]]}, "structure_relaxed_by_DFT": {"cell_angstrom": [[-7.654, 2.651, 0.0], [-1.531, -7.954, 0.0], [0.0, 0.0, 36.184]], "elements": ["Ti", "Ti", "Ti", "Ti", "Ti", "Ti", "Ti", "Ti", "C", "C", "C", "C", "C", "C", "C", "C", "Ti", "Ti", "Ti", "Ti", "Ti", "Ti", "Ti", "Ti", "C", "C", "C", "C", "C", "C", "C", "C", "Ti", "Ti", "Ti", "Ti", "Ti", "Ti", "Ti", "Ti", "Si", "Si", "Si", "Si", "Si", "Si", "Si", "Si", "Ti", "Ti", "Ti", "Ti", "Ti", "Ti", "Ti", "Ti", "C", "C", "C", "C", "C", "C", "C", "C", "Ti", "Ti", "Ti", "Ti", "Ti", "Ti", "Ti", "Ti", "C", "C", "C", "C", "C", "C", "C", "C", "Ti", "Ti", "Ti", "Ti", "Ti", "Ti", "Ti", "Ti", "Si", "Si", "Si", "Si", "Si", "Si", "Si", "Si", "Au", "Au", "Au", "Au", "Au", "Au", "Au", "Au", "Au", "Au", "Au", "Au", "Au", "Au", "Au", "Au", "Au", "Au", "Au", "Au", "Au", "Au", "Au", "Au", "Au", "Au", "Au", "Au", "Au", "Au", "Au", "Au", "Au", "Au", "Au", "Au"], "positions_angstrom": [[-6.122, -3.534, 5.5], [-1.53, -6.186, 5.5], [-4.591, -0.883, 5.5], [-7.653, -0.883, 5.5], [-3.06, -3.534, 5.5], [-4.591, -6.186, 5.5], [-6.122, 1.769, 5.5], [-1.53, -0.883, 5.5], [-4.591, -4.418, 6.531], [-7.653, -4.418, 6.531], [-3.061, -1.767, 6.531], [-6.122, -1.767, 6.531], [-1.53, -4.418, 6.531], [-3.061, -7.069, 6.531], [-4.591, 0.885, 6.531], [-7.653, 0.885, 6.531], [-3.061, -5.302, 7.865], [-6.122, -5.302, 7.865], [-1.53, -2.651, 7.865], [-4.592, -2.651, 7.865], [-7.653, -2.651, 7.865], [-9.184, -5.302, 7.865], [-3.061, 0.001, 7.865], [-6.122, 0.001, 7.865], [-6.123, -3.534, 9.128], [-1.53, -6.186, 9.128], [-4.592, -0.883, 9.128], [-7.653, -0.883, 9.128], [-3.061, -3.534, 9.128], [-4.592, -6.186, 9.128], [-6.123, 1.768, 9.128], [-1.53, -0.883, 9.128], [-4.592, -4.418, 10.231], [-7.654, -4.418, 10.231], [-3.061, -1.767, 10.231], [-6.123, -1.767, 10.231], [-1.531, -4.418, 10.231], [-3.061, -7.07, 10.231], [-4.592, 0.884, 10.231], [-7.654, 0.884, 10.231], [-3.062, -5.303, 12.272], [-6.123, -5.303, 12.272], [-1.531, -2.651, 12.272], [-4.592, -2.651, 12.272], [-7.654, -2.651, 12.272], [0.0, 0.0, 12.272], [-3.062, 0.0, 12.272], [-6.123, 0.0, 12.272], [-4.594, -4.414, 14.292], [-7.655, -4.417, 14.298], [-3.06, -1.765, 14.294], [-6.128, -1.761, 14.298], [-1.528, -4.415, 14.299], [-3.059, -7.071, 14.293], [-4.597, 0.886, 14.298], [-7.653, 0.882, 14.304], [-6.127, -3.53, 15.406], [-1.529, -6.184, 15.408], [-4.596, -0.88, 15.405], [-7.652, -0.881, 15.417], [-3.062, -3.53, 15.402], [-4.595, -6.185, 15.399], [-6.124, 1.77, 15.412], [-1.528, -0.882, 15.407], [-3.061, -5.3, 16.66], [-6.133, -5.301, 16.683], [-1.524, -2.651, 16.69], [-4.599, -2.641, 16.667], [-7.655, -2.64, 16.689], [-1.521, -7.96, 16.689], [-3.064, 0.0, 16.668], [-6.131, 0.007, 16.714], [-4.6, -4.412, 17.929], [-7.65, -4.432, 17.983], [-3.061, -1.77, 17.938], [-6.141, -1.745, 17.98], [-1.526, -4.406, 17.979], [-3.062, -7.068, 17.924], [-4.604, 0.894, 17.99], [-7.636, 0.878, 18.036], [-6.111, -3.507, 19.048], [-1.552, -6.186, 19.04], [-4.565, -0.889, 19.061], [-7.679, -0.894, 19.153], [-3.095, -3.547, 19.038], [-4.575, -6.183, 19.03], [-6.105, 1.785, 19.155], [-1.542, -0.869, 19.045], [-3.052, -5.358, 21.054], [-5.66, -5.002, 21.078], [-2.047, -2.401, 21.073], [-4.592, -2.641, 21.145], [-7.733, -3.031, 21.073], [-1.748, -7.794, 21.097], [-2.972, 0.098, 21.066], [-5.809, -0.33, 21.182], [-7.414, -6.174, 22.356], [-9.892, -5.561, 23.453], [-9.462, -8.793, 22.329], [-7.636, -3.525, 23.478], [-12.615, -4.765, 23.397], [-11.818, -7.697, 23.445], [-10.19, -2.637, 23.412], [-14.553, -6.892, 23.345], [-12.755, -1.858, 23.399], [-6.764, -5.059, 25.702], [-9.257, -4.046, 25.797], [-8.947, -7.068, 25.619], [-8.508, -9.94, 25.733], [-11.842, -3.226, 25.75], [-11.479, -6.123, 25.784], [-11.059, -9.098, 25.752], [-14.069, -5.277, 25.713], [-13.632, -8.249, 25.708], [-6.102, -3.43, 28.089], [-8.654, -2.546, 28.089], [-8.313, -5.492, 28.089], [-7.973, -8.438, 28.089], [-11.205, -1.662, 28.089], [-10.865, -4.608, 28.089], [-10.524, -7.554, 28.089], [-13.416, -3.724, 28.089], [-13.076, -6.67, 28.089], [-7.35, -6.769, 30.457], [-9.901, -5.885, 30.457], [-9.561, -8.831, 30.457], [-7.69, -3.823, 30.457], [-12.452, -5.001, 30.457], [-12.112, -7.947, 30.457], [-10.241, -2.939, 30.457], [-14.663, -7.063, 30.457], [-12.792, -2.055, 30.457]]}, "work_of_adhesion_is_capped": "The calculated work to part is larger than the metal's own work of cohesion, so the work of adhesion is the latter. The work to part is the interface's, and a margin of under about 0.1 J/m² doesn't settle which would break first.", "notes_on_the_results": {"warnings": ["The first layer has been pulled out of shape. For 1 of its 9 Au, the nearest atom of the film's other layers is 3.72 Å away, against 2.86 Å as it was laid. Parting the film just behind that layer wasn't calculated.", "In every placing that PET-MAD tried, some atom left its layer, so this interface is not abrupt."]}, "run_times": ["search of a film's placings with PET-MAD (132 atoms): 95 s on 16 vCPUs (AMD EPYC).", "r²SCAN+rVV10 relaxation of a slab, 5 runs (36 to 132 atoms): 35 to 1,364 s each on 16 vCPUs (AMD EPYC, Intel Xeon)."]}